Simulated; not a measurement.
{"formula": "NaLiMgCl4", "space_group": "Imma", "property": "effective masses", "method": {"name": "r²SCAN without spin–orbit coupling or phonons, as the bare bands' conductivity masses, averaged over each edge's carriers at 300 K", "program": "The DFT code and BoltzTraP2 26.3.1", "known_error": "We have no test on bands as narrow as its holes', whose masses depend strongly on the functional, and whose real carriers often hop as small polarons, while in our tests the electrons' masses of 12 semiconductors were 8% off HSE06's."}, "notes": ["A carrier's mass is the harmonic mean over directions.", "The distance to the next band is the least at one k-point, among the states within 0.1 eV of the edge.", "Coordinates of k are in the reciprocal axes of the conventional cell.", "The remaining notes are on the crystal's structure and ground state.", "The gap of a halide in r²SCAN is typically 25 to 35% too narrow, by our tests."], "structure": {"cell": {"a": 7.55, "b": 7.548, "c": 10.848}, "sites": [["Na", "4c", 0.25, 0.25, 0.25], ["Li", "4e", 0, 0.25, 0.64], ["Mg", "4a", 0, 0, 0], ["Cl", "8h", 0, 0.0023, 0.7721], ["Cl", "8i", 0.231, 0.25, 0.9971]], "relaxed_in": "r²SCAN", "starting_structure": "a calculated one from the Alexandria database"}, "values": {"electron_mass_mₑ": 0.43, "electron_masses_by_direction_mₑ": {"along b": 0.42, "along a": 0.43, "along c": 0.45}, "electron_density_of_states_mass_mₑ": 0.43, "effective_density_of_conduction_states_at_300_K_per_cm3": 7e+18, "conduction_bottom_at": "Γ", "distance_to_the_next_conduction_band_eV": 0.68, "hole_mass_mₑ": 3.3, "hole_masses_by_direction_mₑ": {"along a": 1.3, "along c": 10, "along b": 27}, "hole_density_of_states_mass_mₑ": 8.7, "effective_density_of_valence_states_at_300_K_per_cm3": 6.4e+20, "valence_top_at": "near k = (0, 0.39, 0)", "distance_to_the_next_valence_band_eV": 0.0}, "ground_state": {"method": "r²SCAN", "program": "dft", "energy_above_hull_meV_per_atom": 19, "magnetic_order": "none"}, "run_times": {"this_property": ["r²SCAN single point with band energies, 3 runs (14 atoms, 3×3×3 k-mesh): from 7 s (bands at 1 k-point) to 18 s (bands at 40 k-points) on 4 vCPUs (Intel Xeon), summing to 37 s.", "r²SCAN single point with band energies, 4 runs (14 atoms, 3×3×3 k-mesh): from 7 s (bands at 254 k-points) to 16 s (bands at 249 k-points) on 16 vCPUs, summing to 50 s.", "BoltzTraP2, band interpolation and Boltzmann transport (14 atoms, 8 bands, 518 irreducible k-points): 18 s on 4 vCPUs (AMD EPYC).", "Together these used 17 vCPU-minutes."]}}